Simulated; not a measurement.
{"formula": "Ti3Rh2Cu", "space_group": "P4/mmm", "property": "relaxed structure and formation energy", "method": {"name": "r²SCAN", "program": "dft", "known_error": "On alloys and other crystals with few anions or none in our tests, it missed measured formation enthalpies by 0.05 eV per atom and volumes by 1.5% on average. Its competing phases and elements may have used any of our builds. Put on one zero, their energies agreed within 0.13 meV per atom in nine of ten, but about one magnetic run in fifty ended in another state."}, "notes": ["A learned potential took the relaxation's first steps, and DFT finished it. No distortion of lower symmetry was looked for, except any that an order of spins or orbitals brings, so the crystal may be unstable against one.", "The hull is built from a list of measured and predicted phases of these elements, in the same method. Most of those were relaxed by a learned potential and then loosely by DFT, which in a few left the potential's cell as it was.", "In our tests the cohesive energies of 22 transition metals missed by 0.4 eV per atom on average, and a compound carries its elements' errors in proportion.", "The states at the Fermi level are averaged over about 0.1 eV.", "A label such as Ti1 counts that element's sites, in the structure's order.", "The formation energy is relative to ω-Ti (lower in r²SCAN than its usual form), fcc Rh and fcc Cu.", "Our list of phases has no other structure of this formula, so none was compared."], "caution": "Some of these results are doubtful; see the notes after them.", "structure": {"cell": {"a": 3.02, "c": 9.6}, "sites": [["Ti", "1a", 0, 0, 0], ["Ti", "2g", 0, 0, 0.3366], ["Rh", "2h", 0.5, 0.5, 0.1641], ["Cu", "1d", 0.5, 0.5, 0.5]], "relaxed_in": "r²SCAN", "before_relaxation": {"source": "a calculated one from the Alexandria database", "space_group": "P4/mmm", "cell": {"a": 3.13, "c": 9.133}, "sites": [["Ti", "1a", 0, 0, 0], ["Ti", "2g", 0, 0, 0.3353], ["Rh", "2h", 0.5, 0.5, 0.1685], ["Cu", "1d", 0.5, 0.5, 0.5]]}}, "values": {"formation_energy_eV_per_atom": -0.557, "energy_above_hull_meV_per_atom": 51, "cohesive_energy_eV_per_atom": 5.36, "band_gap_eV": 0.0, "states_at_fermi_level_per_eV_per_atom": 0.76, "unenhanced_sommerfeld_coefficient_mJ_per_K2_per_mol_of_atoms": 1.79, "density_g_per_cm3": 7.83, "volume_Å3_per_atom": 14.59, "magnetic_order": "antiferromagnetic", "kind_of_order_is_decided_in_this_method": true, "net_moment_μB_per_formula_unit": 0.0, "dimensions_of_bonding": 3, "is_polar": false, "nearest_neighbours_Å": {"Ti–Cu": 2.65, "Ti–Rh": 2.65}, "neighbours": {"Ti1": "8 Rh at 2.65 Å and 6 Ti (4 at 3.02 and 2 at 3.23 Å)", "Ti2": "4 Cu at 2.65 Å, 4 Rh at 2.70 Å and 6 Ti (4 at 3.02, 1 at 3.14 and 1 at 3.23 Å)", "Rh": "8 Ti (4 at 2.65 and 4 at 2.70 Å) and 4 Rh at 3.02 Å", "Cu": "8 Ti at 2.65 Å and 4 Cu at 3.02 Å"}, "shortest_distances_of_other_pairs_Å": {"Rh–Cu": 3.22}, "lowest_mixture_of_other_formulas": [{"formula": "TiRh", "space_group": "Cmcm", "share_of_atoms": 0.417, "formation_energy_eV_per_atom": -0.814, "structure_is_by_analogy": true}, {"formula": "Ti2Rh", "space_group": "I4/mmm", "share_of_atoms": 0.375, "formation_energy_eV_per_atom": -0.667, "structure_is_from": "the Materials Project"}, {"formula": "TiCu4", "space_group": "Pnma", "share_of_atoms": 0.208, "formation_energy_eV_per_atom": -0.091, "structure_is_from": "the Materials Project"}], "energy_above_that_mixture_meV_per_atom": 51}, "notes_on_the_results": {"notes": ["DFT often gives a metal weak moments that the real one lacks, so this one's may not be real."]}, "run_times": {"relaxation_and_ground_state": ["The learned potential PET-MAD, first guess at the structure, which DFT may not use (6 atoms): 7 s on 4 vCPUs (AMD EPYC).", "r²SCAN single point, 15 runs: from 8 s (6 atoms, 384 k-points, light settings) to 44 s (12 atoms, 192 k-points, spin-polarised, light settings) on 4 vCPUs (Intel Xeon), summing to 6.2 min.", "r²SCAN single point (12 atoms, 512 k-points, spin-polarised): 9 s on 16 vCPUs (AMD EPYC).", "r²SCAN relaxation, 3 runs (6 atoms, spin-polarised): from 9 s (972 k-points, 6 steps) to 13 s (1,024 k-points, 6 steps) on 16 vCPUs (AMD EPYC), summing to 33 s.", "r²SCAN single point, 4 runs (12 atoms, spin-polarised, light settings): from 55 s (200 k-points) to 74 s (192 k-points) on 4 vCPUs (Intel Xeon), summing to 4.3 min.", "r²SCAN single point with band energies (12 atoms, 512 k-points, bands at 147 k-points, spin-polarised): 37 s on 16 vCPUs (Intel Xeon).", "Together these used 64 vCPU-minutes."]}}